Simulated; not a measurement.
{"formula": "Sr2LaPaS6", "space_group": "R3", "property": "refractive index and optical absorption", "method": {"name": "r²SCAN+rVV10 by independent particles, moved to HSE06's gap, without excitons, local fields, phonons or spin–orbit coupling", "program": "dft", "known_error": "In our tests on 54 crystals with direct gaps over 1.2 eV, it missed the refractive index measured below the gap by 3% on average, while Abbe numbers were about a quarter too high, and absorption near the edge was often only half the measured."}, "notes": ["The onsets share the error of HSE06's gap. In our three tests on gaps that end in an empty f level, HSE06 without spin–orbit coupling lay 0 to 1.1 eV above the measured optical gap.", "Coordinates of k are in the reciprocal axes of the conventional cell.", "The remaining notes are on the crystal's structure and ground state.", "Few compounds of Pa have been made, so a missing competing phase is likelier than usual.", "The gap in r²SCAN+rVV10 is typically 20 to 30% too narrow, by our tests.", "With spin–orbit coupling a gap in r²SCAN+rVV10 is usually too narrow, so it needn't be nearer the real one than the gap without."], "caution": "Some of these results are doubtful; see the notes after them.", "values": {"refractive_index_at_long_wavelengths": 2.28, "electronic_permittivity": 5.19, "refractive_index_at_589_nm": 2.41, "refractive_index_at_589_nm_by_polarisation": {"across c": 2.41, "along c": 2.4}, "birefringence_at_long_wavelengths": 0.013, "birefringence_at_589_nm": 0.011, "abbe_number": 12, "onset_of_direct_absorption_at_1_per_μm_eV": 3.39, "onset_above_band_gap_eV": 0.02, "onset_of_direct_absorption_at_10_per_μm_eV": 3.59, "direct_absorption_at_589_nm_per_μm": 0, "efficiency_of_an_ideal_solar_cell_0.5_μm_thick_by_direct_absorption_percent": 1.6}, "structure": {"cell": {"a": 7.289, "c": 18.59}, "sites": [["Sr", "3a", 0, 0, 0], ["Sr", "3a", 0, 0, 0.4941], ["La", "3a", 0, 0, 0.2138], ["Pa", "3a", 0, 0, 0.7076], ["S", "9b", 0.0585, 0.3358, 0.7805], ["S", "9b", 0.0663, 0.6957, 0.2843]], "relaxed_in": "r²SCAN+rVV10", "starting_structure": "a calculated one from the Alexandria database"}, "ground_state": {"method": "r²SCAN+rVV10", "program": "dft", "energy_above_hull_meV_per_atom": 65, "magnetic_order": "none"}, "notes_on_the_results": {"notes": ["Every transition is moved up by 1.00 eV, which makes the least direct gap 3.37 eV, as in HSE06. That is also its band gap.", "The transition across r²SCAN+rVV10's least direct gap, at the zone-boundary point k = (0.5, 0, 0.5), is weak: its Kane energy 2|p|²/m is 0.03 eV, as a mean over polarisations (0.04 across c and 0.00 along c). The first transition at that point whose mean Kane energy is 1 eV or more lies 1.82 eV higher.", "The polarisations' onsets lie close together: their spread, from where one reaches 1 per μm to where all do, is 0.07 eV.", "Up to 10 eV, the mean ε₂, smoothed by 0.1 eV, has peaks of 5.7 at 4.0 eV, 8.3 at 5.8 eV, 5.0 at 7.4 eV and 5.5 at 9.0 eV.", "If p, d or f levels of Pa form a band edge, spin–orbit coupling mixes them, which can brighten a weak or forbidden transition, though not one that parity forbids. r²SCAN+rVV10 misplaces the f levels of La and Pa, so the transitions from or to them are unreliable.", "Spin–orbit coupling, which is left out, narrows the least direct gap by 0.16 eV, and may move the onsets by as much."]}, "run_times": {"this_property": ["HSE06 single point with band energies (10 atoms, 50 k-points, bands at 3 k-points): 1.8 min on 16 vCPUs (Intel Xeon).", "r²SCAN+rVV10 single point with independent-particle optics (10 atoms, 4×4×4 k-mesh, 125 bands, k·p interpolation between the k-points): 52 s on 4 vCPUs (Intel Xeon).", "r²SCAN+rVV10 single point with independent-particle optics (10 atoms, 4×4×4 k-mesh, 1 k-point for the optics, 53 empty bands): 60 s on 4 vCPUs (Intel Xeon).", "Together these used 35 vCPU-minutes."]}}